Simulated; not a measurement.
{"formula": "LiMg2ScSe4", "space_group": "P2/m", "property": "refractive index and optical absorption", "method": {"name": "r²SCAN by independent particles, moved to HSE06's gap, without excitons, local fields, phonons or spin–orbit coupling", "program": "dft", "known_error": "In our tests on 54 crystals with direct gaps over 1.2 eV, it missed the refractive index measured below the gap by 3% on average, while Abbe numbers were about a quarter too high, and absorption near the edge was often only half the measured."}, "notes": ["The onsets share the error of HSE06's gap. In our tests on 150 semiconductors to which it gave 1 to 4 eV, HSE06 missed the measured gap by 0.3 eV on average, and was up to about 1 eV too narrow in ionic ones.", "The remaining notes are on the crystal's structure and ground state.", "The gap in r²SCAN is typically 20 to 30% too narrow, by our tests."], "caution": "Some of these results are doubtful; see the notes after them.", "values": {"refractive_index_at_long_wavelengths": 2.55, "electronic_permittivity": 6.5, "refractive_index_at_589_nm": 2.78, "refractive_index_at_589_nm_by_polarisation": {"at 40° from c": 2.69, "along b": 2.8, "at 21° from a": 2.85}, "birefringence_at_long_wavelengths": 0.109, "birefringence_at_589_nm": 0.158, "abbe_number": null, "onset_of_direct_absorption_at_1_per_μm_eV": 2.24, "onset_above_band_gap_eV": 0.29, "onset_of_direct_absorption_at_10_per_μm_eV": 3.27, "direct_absorption_at_589_nm_per_μm": 0.64, "efficiency_of_an_ideal_solar_cell_0.5_μm_thick_by_direct_absorption_percent": 15.4}, "structure": {"cell": {"a": 6.647, "b": 3.882, "c": 6.667, "beta": 108.44}, "sites": [["Li", "1a", 0, 0, 0], ["Mg", "1e", 0.5, 0.5, 0], ["Mg", "1g", 0.5, 0, 0.5], ["Sc", "1f", 0, 0.5, 0.5], ["Se", "2m", 0.2455, 0, 0.7486], ["Se", "2n", 0.255, 0.5, 0.2565]], "relaxed_in": "r²SCAN", "starting_structure": "a calculated one from the Alexandria database"}, "ground_state": {"method": "r²SCAN", "program": "dft", "energy_above_hull_meV_per_atom": 42, "magnetic_order": "none"}, "notes_on_the_results": {"notes": ["Every transition is moved up by 0.57 eV, which makes the least direct gap 1.95 eV, as in HSE06. That is also its band gap.", "The transition across r²SCAN's least direct gap, at Γ, is weak: its Kane energy 2|p|²/m is 0.25 eV, as a mean over polarisations. That is summed over the 2 transitions within about 0.03 eV of the lowest. The first transition at that point whose mean Kane energy is 1 eV or more lies 1.31 eV higher.", "Some polarisation reaches 1 per μm at 2.10 eV, and at 3.03 eV all of them do, a spread of 0.92 eV. The first polarisation lies along b and the last at 7° from c, 90° apart. In between, the strongest absorption falls back to 1.5 per μm, at 3.02 eV.", "Up to 9 eV, the mean ε₂, smoothed by 0.1 eV, has peaks of 0.44 at 2.6 eV, 7.6 at 3.9 eV and 9.3 at 7.0 eV.", "Light of 589 nm lies above the direct gap, so the index there is the real part of a complex one, which we haven't tested and which can change fast with the wavelength. The mean index rises by 0.1723 from 656 to 486 nm, for an Abbe number of 10.3, which doesn't count, since the crystal absorbs at or near those wavelengths.", "Sunlight (AM1.5G) offers 15.7 mA/cm² above the band gap of 1.95 eV, of which a film 500 nm thick on a mirror, with no reflection at its front, absorbs 10.2. With only the radiative loss of a perfect absorber with that gap, a film's efficiency would be 15.4%.", "Spin–orbit coupling, which is left out, narrows the least direct gap by 0.15 eV, and may move the onsets by as much."]}, "run_times": {"this_property": ["HSE06 single point with band energies (8 atoms, 96 k-points, bands at 2 k-points): 26 s on 16 vCPUs (Intel Xeon).", "r²SCAN single point with independent-particle optics (8 atoms, 120 k-points, 60-point k-mesh for the optics, 86 bands, k·p interpolation between the k-points): 52 s on 4 vCPUs (Intel Xeon).", "r²SCAN single point with independent-particle optics (8 atoms, 120 k-points, 1 k-point for the optics, 17 empty bands): 17 s on 4 vCPUs (Intel Xeon).", "Together these used 12 vCPU-minutes."]}}